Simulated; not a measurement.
{"formula": "(NH4)2SO4", "space_group": "Pnma", "property": "spin–orbit splittings at the band edges", "method": {"name": "r²SCAN with spin–orbit coupling", "program": "dft", "known_error": "In our tests on 11 semiconductors with no atom heavier than tellurium, r²SCAN's split-off energies were typically 5% under the measured ones (in Carrier and Wei, arXiv:cond-mat/0403409), while its gaps are usually too narrow, and its spin splittings have had only one test against measurement (Sakano et al., arXiv:1205.3005)."}, "notes": ["The bands, and so the gap, were made self-consistent with spin–orbit coupling, with no atom moved.", "The crystal has an inversion, which with time reversal keeps every level twofold, so no band's spins are split.", "The remaining notes are on the crystal's structure and ground state.", "A real form can lie above another if it is made at high pressure or temperature. DFT can also misrank two forms, as r²SCAN puts rutile above anatase, and hcp Co above bcc.", "In a crystal of molecules, the gap in r²SCAN+rVV10 was typically 35 to 45% narrower than by G₀W₀ in our tests."], "values": {"r²SCAN_gap_without_the_coupling_eV": 5.92, "r²SCAN_gap_with_the_coupling_eV": 5.91, "valence_top_at": "Γ", "conduction_bottom_at": "Γ", "valence_spin_splitting_meV": 0, "valence_spin_splitting_coefficient_α_eV_Å": 0, "conduction_spin_splitting_meV": 0, "conduction_spin_splitting_coefficient_α_eV_Å": 0}, "structure": {"cell": {"a": 7.536, "b": 6.148, "c": 10.418}, "sites": [["N", "4c", 0.0761, 0.25, 0.2016], ["N", "4c", 0.3032, 0.25, 0.8997], ["H", "4c", 0.0543, 0.25, 0.2983], ["H", "4c", 0.1681, 0.25, 0.8835], ["H", "4c", 0.3725, 0.25, 0.8145], ["H", "4c", 0.4578, 0.25, 0.3494], ["H", "8d", 0.1514, 0.1157, 0.1787], ["H", "8d", 0.1625, 0.6153, 0.4524], ["S", "4c", 0.2506, 0.25, 0.5746], ["O", "4c", 0.2592, 0.25, 0.4322], ["O", "4c", 0.4318, 0.25, 0.6308], ["O", "8d", 0.1563, 0.0513, 0.6181]], "relaxed_in": "r²SCAN+rVV10", "starting_structure": "a measured one from the Crystallography Open Database"}, "ground_state": {"method": "r²SCAN+rVV10", "program": "dft", "energy_above_hull_meV_per_atom": 6, "magnetic_order": "none"}, "notes_on_the_results": {"notes": ["Without the coupling, neither edge is a threefold level that lies clear of the other bands, so no split-off energy is given.", "The remaining notes are on the crystal's structure and ground state.", "The crystal lies 6 meV per atom above another structure of this formula, a measured one (COD 9009883) in space group Pna2_1."]}, "run_times": {"this_property": ["r²SCAN single point (60 atoms, 24 k-points): 9 s on 4 vCPUs (AMD EPYC).", "r²SCAN single point (60 atoms, 90 k-points): 7 s on 16 vCPUs (AMD EPYC).", "r²SCAN single point with band energies, 2 runs (60 atoms, 24 k-points): 6 s (bands at 8 k-points) and 10 s (bands at 57 k-points) on 16 vCPUs (AMD EPYC).", "r²SCAN+SOC single point with band energies (60 atoms, 24 k-points, with a search for the band edges over many further k-points): 50 s on 16 vCPUs (Intel Xeon).", "Together these used 20 vCPU-minutes."]}}